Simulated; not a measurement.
{"formula": "PrPt", "space_group": "Cmcm", "property": "orbital make-up of the electronic states", "method": {"name": "r²SCAN, with Löwdin's projections of the states", "program": "our DFT code", "known_error": "In our tests on 61 crystals, our DFT code and VASP agreed within 0.05 eV on a centre and 1 point on a share nine times in ten, but another choice of orbitals often changes a share by 10 to 60% of itself, and typically moves a centre by 0.1 eV, or by 0.3 for an early metal's d and 0.7 for a metal's p."}, "notes": ["Our DFT code projects the states on free atoms' orbitals, made orthogonal by Löwdin's method, and our own script averages over energy, so counts and shares are approximate.", "A shell's centre is the mean energy of the middle 80% of its filled states, over all its element's atoms, and its marks are the means around their 10% and 90% points. Its count includes its share of the bonds, so a formally empty shell has one too.", "Energies are from the Fermi level, and states are counted down to −12 eV, or −17 for Pr 5d. A shell may have gaps between its marks, so its centre is a mean and needn't be a level. Weight in a distant band can pull a mark far out, and the centre too.", "Densities of states are of both spins, and are converged to about 5%, except beside narrow peaks and in dips. Those at the Fermi level are averaged over about 0.1 eV, so beside a steep edge they take in its tail.", "The rest of the states lies in shells that aren't named, such as most elements' outer s, or in no orbital, as between the atoms. Most metals' empty p shells aren't projected on, so their neighbours' counts and shares take in part of that weight.", "The d shell of Pr is wide enough to take in part of the neighbours' states, so its weight in the filled states and at the Fermi level can be too high.", "These states are calculated without spin–orbit coupling, which would split Pt 5d.", "The remaining notes are on the crystal's structure and ground state.", "Pr is calculated as trivalent, with its 4f electrons held in the core, so their moment and levels are left out. Its PAW file is pslibrary's, regenerated with an added f projector that was set by agreement with VASP.", "The ground state's values with spin–orbit coupling are our DFT code's without it, plus the changes that VASP finds in r²SCAN, since our DFT code can't add it with our PAW files that hold 4f electrons in the core."], "caution": "The crystal's structure or ground state is in some doubt; see the notes after the results.", "structure": {"cell": {"a": 3.955, "b": 10.936, "c": 4.563}, "sites": [["Pr", "4c", 0, 0.137, 0.25], ["Pt", "4c", 0, 0.4126, 0.25]], "relaxed_in": "r²SCAN", "starting_structure": "a calculated one from the Materials Project"}, "values": {"filled_shells": {"Pr 5d": {"electrons_per_atom": 2.1, "centre_eV": -2.66, "lower_mark_eV": -4.7, "upper_mark_eV": -0.3}, "Pt 5d": {"electrons_per_atom": 9.0, "centre_eV": -3.27, "lower_mark_eV": -4.3, "upper_mark_eV": -2.2}}, "states_at_the_fermi_level_per_eV_per_atom": 0.64, "mean_states_per_eV_per_atom_in_ranges_from_the_fermi_level": {"−1.5 to 0 eV": 0.33, "−0.3 to 0 eV": 0.65, "0 to 0.3 eV": 0.72, "0 to 1.5 eV": 0.75}, "shares_at_the_fermi_level_percent": {"Pr 5d": 64, "Pt 5d": 10, "the rest": 26}, "states_at_the_fermi_level_per_eV_per_atom_of_its_element": {"Pr 5d": 0.82, "Pt 5d": 0.13}}, "ground_state": {"method": "r²SCAN", "program": "our DFT code", "energy_above_hull_meV_per_atom": 5, "magnetic_order_without_4f_moments": "none"}, "notes_on_the_results": {"notes": ["Within 1.5 eV of the Fermi level the density of states, per eV and atom and averaged over about 0.1 eV, is highest (1.09) at the upper end of that range. Within 1.5 eV of the Fermi level it is lowest (0.038) at −1.45 eV.", "The remaining notes are on the crystal's structure and ground state.", "The crystal lies 5 meV per atom above another structure of this formula, one from the Materials Project in space group Pnma."]}, "run_times": {"this_property": ["Our DFT code, r²SCAN single point with density of states (4 atoms, 800 k-points, 4,860-point k-mesh for the density of states): 17 s on 16 vCPUs (AMD EPYC)."]}}